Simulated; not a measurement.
{"what": "the Se 3d, Si 2p and N 1s XPS lines at a defect", "defect": "a dangling bond on N, backed by two Si", "passivant": "Se in place of the N", "place": "4.4 Å into the amorphous Si₃N₄ from interface 2, Si₃N₄ under SiO₂", "stack": "SiO₂ on Si₃N₄", "series": ["XPS lines: Se in place of the N on the dangling bonds in a stack of SiO₂ on Si₃N₄"], "model": "The clean cell has 264 atoms and is 11.3 × 11.3 Å in the plane. It repeats 14 Å of amorphous Si₃N₄ and 12 Å of amorphous SiO₂, with no vacuum. The two glasses are one small, fully bonded network, of about 2.8 g/cm³ in the nitride and 2.3 in the oxide. 7% of the nitride's atoms are H, which its band edges and permittivity leave out. The cell is one of 48 networks that were annealed by switching bonds under a model of springs, with 11 H atoms on chosen sorts of site. The learned potential PET-MAD relaxed the lowest, and r²SCAN chose among eight for a low energy, a clean gap and a usual density. The cell was aged until 47 anneals and pushes with PET-MAD proposed nothing that r²SCAN put 0.01 eV lower. r²SCAN then relaxed its atoms and its period. A real interface has many local structures, and this is only one.", "method": "XPS binding energies by ΔSCF in VASP 6.6.1, with plane waves to 420 eV and PAW potentials, in the screened hybrid HSE06, the meta-GGA r²SCAN and the GGA PBEsol, each self-consistent. A binding energy is the total energy with one core electron taken from one atom, less the ground state's, with the atoms held. The valence electrons relax about the hole. The hole is spherical and has no spin, and the other core electrons are frozen, so there are no multiplets, spin–orbit splittings, satellites or widths. The structures were relaxed beforehand in our DFT code's HSE06. The runs have the one k-point (¼, ¼, ¼). The electron leaves the cell, and the hole's periodic images are removed by this study's own solution of Komsa and Pasquarello's model, with the layers' calculated optical permittivities. That leaves a lone hole at its nearest interface, with the thick layer on each side going on for ever, and with any layer of under 8.5 Å between them as it is. No layer has free carriers. The defect has the lowest form that a search found near its site, from starts that were built by rule or proposed by learned potentials. It's named as it was built, and its bonds show what it became. Only a few of the added and near atoms have a hole. Most near ones were picked for a bond to an added atom or for the largest change of their potential in our DFT code, so they aren't typical. Each charge has the spin that a search for lower electronic states found in our DFT code, and keeps it with the hole. Of the charges that stayed at the defect, those given are up to three that HSE06 has lowest as the Fermi level crosses the gap of amorphous Si₃N₄, with the one at its top, and the neutral one of a bare O vacancy. None under −4 was tried, and those over +4 only for some impurities and added protons. The defect's own images are removed by that model too, with static permittivities, and its cell is lined up with the clean stack at the far atoms. The PAW files are H, N, O, Se_GW and Si_GW. VASP's warning from BRMIX comes once, as a charged cell's run starts from neutral atoms' densities, and is harmless there. Where mixing didn't settle, a run went on by direct minimisation, and any error from FEXCP is that first try's.", "known_errors": "Against measurements, this study's HSE06 values (r²SCAN's at metals) were off on average by 0.32 eV (28.4%) in 55 shifts of atoms at interfaces or defects (with the right sign in 50 of the 51 of 0.3 eV or more), 0.33 eV (12.1%) in 16 shifts between layers (with the right sign in 16 of the 16 of 0.3 eV or more) and 0.42 eV (42% of a typical shift of 1 eV) in 38 lines counted from another element's or from a metal's Fermi level. Our marks are 25% with nine right signs in ten for each of the first two groups, and 0.5 eV for the third. By those, the first misses. Without GeO₂'s values, whose miss led us to change Ge's PAW file, the first group was 0.29 eV (26.6%) off, and the first misses. 49 more measured values have no calculated one. A measured peak's assignment to a bonding is itself often inferred, and some were measured on another shell, as Ga's and Ge's 3d. Of the shifts in the first two groups, Si's 36 were 0.20 eV (10.8%) off. As a test of the frozen core, HSE06's shifts between gas molecules were set against all-electron ΔSCF in PySCF: Se 3d was, in one shift, 0.06 eV (2%) too small; Si 2p was, on average over 5 shifts, 0.26 eV (12%) too large; N 1s was, on average over 5 shifts, 0.07 eV (2%) off. In r²SCAN, a cell of twice the area moved six shifts in three clean stacks by up to 0.04 eV (4% of a shift of 1 eV), and a 4 × 4 mesh of k-points by up to 0.01. A shift between two layers includes this model's interface dipole. Its error can only be judged from the band offsets, which have the functional's own error too. In our DFT code's HSE06 its barrier for holes from amorphous Si₃N₄ into amorphous SiO₂, as a mean over its interfaces, is 0.28 eV (11%) under one laboratory's measurement. Over this study's defects the size checks average 0.02, 0.03 and 0.07 eV at charges 0, ±1 and ±2 (about 9, 3 and 6% of the initial-state changes), though far-reaching forms have none. At ±3 and ±4, where few have one, the correction for the defect's images averages 0.4 eV (25%). No higher charge has one, so those are the least sure. ", "notes": ["With the defect in charge −2, the defect has rebonded, and left the site at which it was built; Se265 lies 2.6 Å from the site of N76, on which it was put.", "An unpaired electron splits the lines of the atoms that it lies on, and the values are of the mean.", "No value is given where it wasn't run, as r²SCAN's hole had drawn electrons into an empty level. That is so in HSE06 for Se265 in charge +1.", "No value is given where the hole pulls an empty level under the filled ones, and draws electrons into it, which sudden photoemission need not do. That is so in r²SCAN and PBEsol for Se265 in charge +1, Si97 in charge +1 and N3 in charge +1."], "conventions": "A shift is positive where the binding energy is higher, and counts from a layer's mean line in the clean stack: Si 2p and N 1s from that of the amorphous Si₃N₄. A mean line is that of the layer's regular inner atoms, with their mean initial state and the mean screening of up to three of them. A shift's initial-state part is that of the core's Kohn–Sham level in the ground state, and its final-state part is the rest, which comes from how the hole is screened. Each binding energy is calculated as a difference from the same line in a gas, and put on an absolute scale by the measured Si 2p at 107.3 eV in SiH₄ (as given in Ozaki, arXiv:1607.05544, 2016) and N 1s at 405.56 eV in NH₃ (as given in Huang, J. Chem. Theory Comput., 20, 7990, 2024). A shift uses no measured value. The valence edge of amorphous Si₃N₄ is its bulk's, at the layer's middle in the clean stack, in each functional's own bands, and a crystal's includes spin–orbit coupling. Its distance from this cell's last filled level is our DFT code's, with r²SCAN's for PBEsol. A measurement from the Fermi level is higher by that level's height over the edge. An IAO charge is an atom's charge in our DFT code's intrinsic atomic orbitals, in HSE06, without the hole. Atoms keep their numbers in the clean stack. A depth counts from the plane that divides two layers, which an interface's own atoms can lie on either side of. Both interfaces are Si₃N₄ under SiO₂. Added atoms follow the last. A change is an atom's binding energy with the defect, less its own in the clean stack. Places in Å count from the defect's centre, with z across the layers.", "mean_lines_of_the_clean_stack": [{"line": "Si 2p", "layer": "amorphous Si₃N₄", "inner_atoms": 32, "of_which_a_hole_counts_in_the_mean": 3, "shift_eV": "the zero", "Si 2p binding energy from the valence edge of amorphous Si₃N₄, eV": {"HSE06": 100.42, "r²SCAN": 100.98, "PBEsol": 101.09}, "standard_deviation_of_their_initial_state_shifts_in_PBEsol_eV": 0.3, "slope_of_the_layer's_initial_state_shifts_along_z_in_PBEsol_eV_per_nm": 0.0, "part of the line that is screening by the other layers, in the continuum model, eV": 0.04}, {"line": "N 1s", "layer": "amorphous Si₃N₄", "inner_atoms": 42, "of_which_a_hole_counts_in_the_mean": 3, "shift_eV": "the zero", "N 1s binding energy from the valence edge of amorphous Si₃N₄, eV": {"HSE06": 395.91, "r²SCAN": 396.47, "PBEsol": 396.85}, "standard_deviation_of_their_initial_state_shifts_in_PBEsol_eV": 0.38, "slope_of_the_layer's_initial_state_shifts_along_z_in_PBEsol_eV_per_nm": 0.0, "part of the line that is screening by the other layers, in the continuum model, eV": 0.05}, {"line": "Si 2p", "layer": "amorphous SiO₂", "inner_atoms": 17, "of_which_a_hole_counts_in_the_mean": 3, "shift_eV": {"HSE06": 1.57, "r²SCAN": 1.61, "PBEsol": 1.51}, "Si 2p binding energy from the valence edge of amorphous Si₃N₄, eV": {"HSE06": 101.99, "r²SCAN": 102.59, "PBEsol": 102.6}, "standard_deviation_of_their_initial_state_shifts_in_PBEsol_eV": 0.21, "slope_of_the_layer's_initial_state_shifts_along_z_in_PBEsol_eV_per_nm": 0.02, "part of the line that is screening by the other layers, in the continuum model, eV": -0.1}], "the_same_atoms_in_the_clean_stack": [{"atom": "Si97", "place": "1.9 Å into the amorphous Si₃N₄ from interface 2", "bonds_angstrom": {"O258": 1.654, "N80": 1.706, "N3": 1.713, "N71": 1.75}, "iao_charge": 1.57, "Si 2p shift, eV": {"HSE06": 0.35, "r²SCAN": 0.37, "PBEsol": 0.33}, "parts_of_PBEsol's_shift_eV": {"initial_state": 0.03, "final_state": 0.3}}, {"atom": "N3", "place": "1.8 Å into the amorphous Si₃N₄ from interface 2", "bonds_angstrom": {"Si172": 1.675, "Si97": 1.713, "Si92": 1.823}, "bond_angles_degrees": [87, 109, 164], "iao_charge": -1.11, "N 1s shift, eV": {"HSE06": 0.17, "r²SCAN": 0.19, "PBEsol": 0.17}, "parts_of_PBEsol's_shift_eV": {"initial_state": 0.01, "final_state": 0.16}}], "with_the_defect": [{"charge": "+1", "net_spin_moment_mu_B": 1, "hirshfeld_spins_in_dft's_HSE06": {"N38": 0.17, "Se265": 0.46}, "Fermi levels at which our DFT code's HSE06 has it lowest of the charges that stayed at the defect, in eV over the valence edge of amorphous Si₃N₄ where that layer comes nearest, in a gap of 4.44 eV": [0.0, 0.29], "place": "4.2 Å into the amorphous Si₃N₄ from interface 2", "new_bonds_angstrom": {"Si98–Se265": 2.31, "Si129–Se265": 2.16}, "atoms_with_a_hole": [{"atom": "Se265", "which": "added", "place": "4.2 Å into the amorphous Si₃N₄ from interface 2", "bonds_angstrom": {"Si129": 2.159, "Si98": 2.31}, "bond_angles_degrees": [95], "iao_charge": 0.09}, {"atom": "Si97", "which": "3.1 Å from the defect's centre", "place": "1.7 Å into the amorphous Si₃N₄ from interface 2", "bonds_angstrom": {"O258": 1.635, "N80": 1.712, "N3": 1.724, "N71": 1.771}, "iao_charge": 1.54, "Si 2p shift, eV": {"HSE06": 0.88}, "change_eV": {"HSE06": 0.53}}, {"atom": "N3", "which": "2.8 Å from the defect's centre", "place": "1.6 Å into the amorphous Si₃N₄ from interface 2", "bonds_angstrom": {"Si172": 1.7, "Si97": 1.724, "Si92": 1.822}, "bond_angles_degrees": [87, 110, 160], "iao_charge": -1.11, "N 1s shift, eV": {"HSE06": 0.45}, "change_eV": {"HSE06": 0.28}}], "near_atoms_angstrom": {"Se265": [0.0, 0.0, 0.0], "Si129": [0.35, -1.24, 1.73], "Si98": [2.24, 0.3, -0.49], "N38": [-0.38, 2.45, -0.42], "N3": [-0.63, -0.61, -2.62], "N74": [-1.86, 1.31, 1.78], "H75": [-2.5, 1.07, 1.02], "N71": [2.11, -0.54, -2.06], "Si172": [-2.09, 0.16, -2.21], "Si97": [0.76, -1.61, -2.48], "Si152": [-0.88, 2.62, 1.3], "N56": [-2.77, 1.1, -0.82], "N66": [2.31, 2.02, -0.47], "N60": [-1.0, -2.14, 2.18], "N53": [1.73, -2.33, 1.5], "N63": [0.86, -0.62, 3.18], "Si117": [-1.84, 2.46, -1.41]}, "PBEsol's initial-state changes of the near atoms' lines, with no hole, eV": {"Si129 2p": 0.51, "Si98 2p": 0.97, "N38 1s": 0.94, "N3 1s": 0.55, "N74 1s": 0.82, "N71 1s": 0.72, "Si172 2p": 0.59, "Si97 2p": 0.61, "Si152 2p": 0.55, "N56 1s": 0.44, "N66 1s": 0.6, "N60 1s": 0.3, "N53 1s": 0.78, "N63 1s": 0.62, "Si117 2p": 0.54}}, {"charge": "0", "net_spin_moment_mu_B": 0, "Fermi levels at which our DFT code's HSE06 has it lowest of the charges that stayed at the defect, in eV over the valence edge of amorphous Si₃N₄ where that layer comes nearest, in a gap of 4.44 eV": [0.3, 2.98], "place": "4.2 Å into the amorphous Si₃N₄ from interface 2", "new_bonds_angstrom": {"Si98–Se265": 2.24, "Si129–Se265": 2.09}, "atoms_with_a_hole": [{"atom": "Se265", "which": "added", "place": "4.2 Å into the amorphous Si₃N₄ from interface 2", "bonds_angstrom": {"Si129": 2.094, "Si98": 2.241}, "bond_angles_degrees": [96], "iao_charge": -0.21, "Se 3d binding energy from the valence edge of amorphous Si₃N₄, less that of gaseous H₂Se from the vacuum, eV": {"HSE06": -9.42, "r²SCAN": -8.87, "PBEsol": -8.55}}, {"atom": "Si97", "which": "3.0 Å from the defect's centre", "place": "1.8 Å into the amorphous Si₃N₄ from interface 2", "bonds_angstrom": {"O258": 1.653, "N80": 1.715, "N3": 1.727, "N71": 1.764}, "iao_charge": 1.54, "Si 2p shift, eV": {"HSE06": 0.37, "r²SCAN": 0.38, "PBEsol": 0.34}, "parts_of_PBEsol's_shift_eV": {"initial_state": 0.12, "final_state": 0.22}, "change_eV": {"HSE06": 0.02, "r²SCAN": 0.02, "PBEsol": 0.01}, "parts_of_PBEsol's_change_eV": {"initial_state": 0.09, "final_state": -0.08}}, {"atom": "N3", "which": "2.8 Å from the defect's centre", "place": "1.5 Å into the amorphous Si₃N₄ from interface 2", "bonds_angstrom": {"Si172": 1.693, "Si97": 1.727, "Si92": 1.801}, "bond_angles_degrees": [88, 111, 157], "iao_charge": -1.11, "N 1s shift, eV": {"HSE06": -0.09, "r²SCAN": -0.08, "PBEsol": -0.07}, "parts_of_PBEsol's_shift_eV": {"initial_state": -0.11, "final_state": 0.04}, "change_eV": {"HSE06": -0.26, "r²SCAN": -0.27, "PBEsol": -0.25}, "parts_of_PBEsol's_change_eV": {"initial_state": -0.12, "final_state": -0.13}}], "near_atoms_angstrom": {"Se265": [0.0, 0.0, 0.0], "Si129": [0.35, -1.24, 1.65], "Si98": [2.16, 0.33, -0.5], "N38": [-0.43, 2.6, -0.55], "N3": [-0.67, -0.55, -2.69], "N74": [-1.97, 1.42, 1.73], "Si97": [0.72, -1.54, -2.48], "N71": [2.09, -0.49, -2.11], "Si152": [-0.9, 2.63, 1.18], "H75": [-2.63, 1.18, 0.99], "Si172": [-2.11, 0.23, -2.25], "N66": [2.29, 2.07, -0.53], "N56": [-2.79, 1.18, -0.89], "N60": [-1.01, -2.12, 2.14], "N53": [1.74, -2.34, 1.47], "N63": [0.84, -0.62, 3.13], "N80": [1.07, -2.87, -1.45]}, "PBEsol's initial-state changes of the near atoms' lines, with no hole, eV": {"Si129 2p": -0.11, "Si98 2p": 0.33, "N38 1s": -0.27, "N3 1s": -0.12, "N74 1s": -0.17, "Si97 2p": 0.09, "N71 1s": 0.13, "Si152 2p": -0.04, "Si172 2p": 0.02, "N66 1s": 0.07, "N56 1s": -0.08, "N60 1s": -0.23, "N53 1s": 0.21, "N63 1s": 0.04, "N80 1s": 0.0}}, {"charge": "−2", "net_spin_moment_mu_B": 0, "Fermi levels at which our DFT code's HSE06 has it lowest of the charges that stayed at the defect, in eV over the valence edge of amorphous Si₃N₄ where that layer comes nearest, in a gap of 4.44 eV": [3.0, 4.44], "place": "3.7 Å into the amorphous Si₃N₄ from interface 2", "new_bonds_angstrom": {"Si97–Se265": 2.44, "Si98–Si129": 2.49, "Si129–Se265": 2.5, "Si172–Se265": 2.41}, "atoms_with_a_hole": [{"atom": "Se265", "which": "added", "place": "3.7 Å into the amorphous Si₃N₄ from interface 2", "bonds_angstrom": {"Si172": 2.408, "Si97": 2.439, "Si129": 2.498}, "bond_angles_degrees": [76, 91, 114], "iao_charge": -0.36, "Se 3d binding energy from the valence edge of amorphous Si₃N₄, less that of gaseous H₂Se from the vacuum, eV": {"HSE06": -11.64, "r²SCAN": -11.03, "PBEsol": -10.59}}, {"atom": "Si97", "which": "bonded to the added Se", "place": "2.0 Å into the amorphous Si₃N₄ from interface 2", "bonds_angstrom": {"O258": 1.713, "N3": 1.746, "N80": 1.772, "N71": 1.814, "Se265": 2.439}, "iao_charge": 1.4, "Si 2p shift, eV": {"HSE06": -1.54, "r²SCAN": -1.52, "PBEsol": -1.47}, "parts_of_PBEsol's_shift_eV": {"initial_state": -1.41, "final_state": -0.06}, "change_eV": {"HSE06": -1.9, "r²SCAN": -1.88, "PBEsol": -1.79}, "parts_of_PBEsol's_change_eV": {"initial_state": -1.44, "final_state": -0.35}}, {"atom": "N3", "which": "2.7 Å from the defect's centre", "place": "1.4 Å into the amorphous Si₃N₄ from interface 2", "bonds_angstrom": {"Si92": 1.68, "Si172": 1.696, "Si97": 1.746}, "bond_angles_degrees": [97, 121, 132], "iao_charge": -1.13, "N 1s shift, eV": {"HSE06": -2.67, "r²SCAN": -2.63, "PBEsol": -2.48}, "parts_of_PBEsol's_shift_eV": {"initial_state": -2.55, "final_state": 0.07}, "change_eV": {"HSE06": -2.84, "r²SCAN": -2.82, "PBEsol": -2.66}, "parts_of_PBEsol's_change_eV": {"initial_state": -2.56, "final_state": -0.1}}], "near_atoms_angstrom": {"Se265": [0.0, 0.0, 0.0], "Si172": [-0.73, 1.78, -1.45], "Si97": [1.75, 0.13, -1.69], "Si129": [1.61, 0.71, 1.78], "H81": [1.77, -1.96, -0.58], "N3": [0.63, 1.3, -2.33], "N60": [0.37, -0.28, 2.71], "N80": [2.46, -1.29, -0.89], "N56": [-1.59, 2.9, -0.18], "H75": [-1.16, 2.74, 1.48], "N12": [-2.3, 1.36, -2.03], "N53": [2.97, -0.6, 1.87], "N71": [3.1, 1.27, -1.3], "N9": [-3.4, -0.93, -0.88], "Si131": [0.67, -1.89, 3.21], "Si98": [3.2, 1.98, 0.35], "N74": [-0.54, 2.98, 2.28]}, "PBEsol's initial-state changes of the near atoms' lines, with no hole, eV": {"Si172 2p": -1.34, "Si97 2p": -1.44, "Si129 2p": -0.41, "N3 1s": -2.56, "N60 1s": -1.44, "N80 1s": -1.79, "N56 1s": -1.44, "N12 1s": -1.4, "N53 1s": -0.79, "N71 1s": -1.15, "N9 1s": -0.88, "Si131 2p": -1.04, "Si98 2p": -1.29, "N74 1s": -0.83}}], "agreement_of_the_functionals_on_the_changes": {"margin": 0.1, "all methods": {"on_each_atom's_sign": {"agree": 3, "disagree": 0, "too_close_to_tell": 1}, "on_each_pair's_order": {"agree": 6, "disagree": 0}}, "r²SCAN against HSE06": {"on_each_atom's_sign": {"agree": 3, "disagree": 0, "too_close_to_tell": 1}, "on_each_pair's_order": {"agree": 6, "disagree": 0}, "mean_difference": 0.0075, "mean_absolute_difference_as_percent_of_the_mean_size": 1.0, "mean_absolute_difference_in_changes_between_atoms_as_percent_of_their_mean_size": 1.1}, "PBEsol against HSE06": {"on_each_atom's_sign": {"agree": 3, "disagree": 0, "too_close_to_tell": 1}, "on_each_pair's_order": {"agree": 6, "disagree": 0}, "mean_difference": 0.0725, "mean_absolute_difference_as_percent_of_the_mean_size": 6.2, "mean_absolute_difference_in_changes_between_atoms_as_percent_of_their_mean_size": 6.6}}, "median minutes for one hole on 32 CPUs, with each functional starting from the last one's orbitals": {"PBEsol": 3.6, "r²SCAN": 4.2, "HSE06": 17.3}, "run_times": ["single points of the ground state in VASP, in PBEsol, then r²SCAN, then HSE06, 4 runs (263 to 264 atoms): 1,997 to 3,355 s each on 32 vCPUs (AMD EPYC, Intel Xeon).", "single points with a core hole in VASP, in PBEsol, then r²SCAN, then HSE06, 19 runs (263 to 264 atoms): 927 to 5,623 s each on 32 vCPUs (AMD EPYC, Intel Xeon).", "single points with a core hole in VASP, in PBEsol, then r²SCAN (263 atoms): 1,699 s on 32 vCPUs (AMD EPYC)."]}